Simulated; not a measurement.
{"formula": "Ti4PdN2", "space_group": "Cmcm", "property": "optical response and colour of a metal", "method": {"name": "r²SCAN", "program": "dft", "known_error": "In our tests on 21 metals, its reflectance near 633 nm missed the measured one by 4 percentage points in the median, but by 19 to 28 in copper, TiN and AuAl₂, and in an earlier test by 38 in VN."}, "notes": ["The spectrum is that of independent particles, without local fields or spin–orbit coupling. The free electrons' damping isn't calculated, but taken as 0.1 eV. The transitions between bands are smeared by 0.1 eV, and their lifetimes, which would smooth peaks and dips, are left out.", "A reflectance is a flat surface's at normal incidence, and the colour is that of its mirror reflection in daylight. They and ε are means over polarisations. The film is free-standing and has that mean ε, and the sunlight is AM1.5G. The sphere is far smaller than the wavelength, and a value for a range is a mean over photon energy.", "The lowest plasmon is taken as the first energy at which ε₁ rises through zero with an ε₂ under 2, or under 5 if that zero is sharp. The strongest peak of energy loss can lie far higher. Over 8 eV ε₁ often grazes zero, so the plasmon can be many eV wide, and another zero could have counted. Its energy hasn't been tested against measurement."], "values": {"unscreened_plasma_energy_of_free_electrons_eV": 3.24, "least_unscreened_plasma_energy_over_polarisations_eV": 2.02, "polarisation_of_plasmon_and_onset": "along a", "lowest_plasmon_eV": 11.56, "interband_onset_eV": null, "reflectance_percent": {"450 nm": 49, "550 nm": 50, "633 nm": 55, "650 nm": 55}, "permittivity_at_633_nm": {"ε1": -1.9, "ε2": 19}, "interband_ε2": {"0.5 eV": 61, "0.75 eV": 46, "1 eV": 42, "1.25 eV": 30, "1.5 eV": 26, "2 eV": 18, "3 eV": 12, "5 eV": 9.1}, "plasmonic_quality_−ε1/ε2_at_633_nm": 0.1, "colour_CIELAB": {"L*": 76, "a*": 2, "b*": 2, "C*": 3}, "sunlight_absorbed_by_an_opaque_piece_percent": 43, "daylight_through_a_10_nm_film_percent": 27, "width_of_hyperbolic_range_eV": 0.0, "absorption_of_a_small_sphere_in_water_um2_per_um3": {"400 to 700 nm": 17, "700 to 1350 nm": 4.9}, "mean_interband_ε2_from_800_to_2500_nm": 39}, "structure": {"cell": {"a": 3.061, "b": 10.396, "c": 10.955}, "sites": [["Ti", "4a", 0, 0, 0], ["Ti", "4c", 0, 0.4149, 0.25], ["Ti", "8f", 0, 0.2589, 0.604], ["Pd", "4c", 0, 0.1089, 0.25], ["N", "8f", 0, 0.3664, 0.0594]], "relaxed_in": "r²SCAN", "starting_structure": "a calculated one from the Alexandria database"}, "ground_state": {"method": "r²SCAN", "program": "dft", "energy_above_hull_meV_per_atom": 38, "magnetic_order": "none"}, "notes_on_the_results": {"notes": ["The free electrons' plasma energy is 3.24 eV (4.3 along a, 3.0 along b and 2.0 along c). The plasmon is given for light polarised along a, where the crystal conducts best. That polarisation's ε₁ first rises through zero at 2.65 eV, but with an ε₂ of 12 that is too damped to count as a plasmon. The lowest zero that is sharp, or has little loss, is the plasmon at 11.56 eV.", "For light polarised along a, the ε₂ of the transitions between bands is already over 1 at 0.3 eV, the lowest energy that is looked at, so no onset is given. A clear window, in which it stays under 1 just above the plasmon, is looked for only where the plasmon lies under 5 eV.", "At 633 nm, by axis, ε is −3.6 + 17i along a, 0.31 + 18i along b and −2.3 + 22i along c. Depending on the polarisation, it reflects 55% along a, 51% along b and 57% along c, a contrast of 6 points.", "The absorption of a small sphere of it in water has no strong, clear peak between 0.5 and 5 eV, but rises to 47 μm² per μm³ by 5 eV. The sphere's plasmon needs ε₁ near −3.5 and a small ε₂.", "From 1.94 eV to 4.27 eV, ε₁ is negative for one polarisation and positive for another, and that is the widest of several such stretches. But to count as hyperbolic it has to be larger in size than ε₂ in both, and no such range is 0.05 eV wide. Within that stretch it comes nearest at 4.00 eV, where ε is −1.6 + 8.6i along a, 1.9 + 8.3i along b and 2.1 + 9.5i along c."]}, "run_times": {"this_property": ["r²SCAN single point with independent-particle optics (14 atoms, 384 k-points, 192-point k-mesh for the optics, 185 bands, k·p interpolation between the k-points): 3.9 min on 4 vCPUs (AMD EPYC)."]}}